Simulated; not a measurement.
{"material": "amorphous Al₂O₃ on GaN", "family": "amorphous insulators on GaN and silicon carbide", "design": {"channel": "GaN", "host": "Al", "guest": "Al", "share": 0.1, "nitrogen": 0}, "what": "one periodic stack of amorphous Al₂O₃ and GaN(0001), with two interfaces", "formula": "Al52Ga120H18N120O87", "method": "Quenched from the melt with the learned potential PET-MAD, and partly relaxed in r²SCAN with the channel's inner planes held. The barriers use this stack's line-up, HSE06 edges for the channel, and dielectric-dependent PBE0 edges for the vibrating glass. The channel is two mirrored halves, whose backs are capped with hydrogen and face each other across a gap.", "check_against_measurements": {"summary": "Barriers for holes were compared with 18 photoemission values from three groups, mostly of simple oxides on GaN. A change of insulator within one group's values was 0.63 eV off, against 1.03 eV for predicting no change, but among the metal oxides alone it was hardly better than predicting no change. Barriers for electrons failed the same check (1.6 eV off, no better than no change), and oxynitrides, the interface's own dipole and the other properties are unchecked.", "properties": {"barrier for holes": {"bar": "missed, with an error in a change of 0.63 eV, where 0.5 was allowed and predicting no change gives 1.03", "least_change_taken_as_resolved": "0.65 eV"}}, "failed": {"barrier for electrons": "an error in a change of 1.63 eV, against a bar of 0.50 and 1.60 for predicting no change"}}, "caveats": ["The hybrid's gaps of these glasses can miss those of real films by about 2 eV either way. Silica's is 9.9 eV against a measured 8.9 (Afanas'ev and Stesmans, 2000), and MgO's barriers on GaN are 2.3 eV for holes and 0.1 for electrons, against a measured 1.2 and 2.8 (Supardan and colleagues, 2019)."], "caution": "Some of these results are doubtful; see the notes after them.", "against_photoemission": "In this design's mean, the insulator's conduction edge over the channel's valence edge is 0.30 eV above the median of 3 series of measurements (whose values span 0.8 eV), and the barrier for holes is within 0.1 eV of the median of 2 series of measurements (whose values span 0.8 eV).", "quench_ps": 13.8, "barriers_ev": {"electrons": 2.513, "holes": 1.582}, "r2scan_gap_at_one_k_point_ev": 1.999, "largest_force_left_ev_angstrom": 0.117, "structure_from_learned_potential": {"lattice_angstrom": [[9.567, 5.524, 0.0], [-9.567, 5.524, 0.0], [0.0, 0.0, 45.206]], "sites_fractional": [["Ga", 0.0053, 0.5048, 0.6213], ["Ga", 0.1697, 0.8378, 0.6187], ["Ga", 0.001, 0.003, 0.6175], ["Ga", 0.1658, 0.3329, 0.6224], ["Ga", 0.3379, 0.6757, 0.6239], ["Ga", 0.3384, 0.1721, 0.6187], ["Ga", 0.5061, 0.501, 0.6203], ["Ga", 0.6717, 0.835, 0.6213], ["Ga", 0.507, 0.0096, 0.6209], ["Ga", 0.682, 0.3413, 0.6197], ["Ga", 0.8362, 0.6682, 0.6181], ["Ga", 0.8323, 0.1696, 0.6235], ["N", 0.1743, 0.6726, 0.6067], ["N", 0.3376, 0.0037, 0.6059], ["N", 0.1704, 0.1709, 0.6059], ["N", 0.3357, 0.5038, 0.6097], ["N", 0.5044, 0.8385, 0.6082], ["N", 0.5088, 0.3366, 0.6062], ["N", 0.6693, 0.6684, 0.606], ["N", 0.8329, 0.0017, 0.606], ["N", 0.6713, 0.1692, 0.606], ["N", 0.8447, 0.5104, 0.604], ["N", 0.0026, 0.8363, 0.6054], ["N", 0.0015, 0.336, 0.6078], ["Ga", 0.1677, 0.6668, 0.5635], ["Ga", 0.3344, 0.0004, 0.5629], ["Ga", 0.1673, 0.1678, 0.5628], ["Ga", 0.3331, 0.5007, 0.5645], ["Ga", 0.5003, 0.8338, 0.5642], ["Ga", 0.5019, 0.3339, 0.563], ["Ga", 0.6671, 0.6672, 0.5629], ["Ga", 0.8322, 0.0003, 0.5633], ["Ga", 0.6677, 0.1667, 0.5633], ["Ga", 0.8351, 0.5012, 0.5622], ["Ga", 0.0002, 0.8333, 0.5624], ["Ga", 0.9994, 0.3332, 0.5642], ["N", 0.0, 0.5, 0.5491], ["N", 0.1667, 0.8333, 0.5491], ["N", 0.0, 0.0, 0.5491], ["N", 0.1667, 0.3333, 0.5491], ["N", 0.3333, 0.6667, 0.5491], ["N", 0.3333, 0.1667, 0.5491], ["N", 0.5, 0.5, 0.5491], ["N", 0.6667, 0.8333, 0.5491], ["N", 0.5, 0.0, 0.5491], ["N", 0.6667, 0.3333, 0.5491], ["N", 0.8333, 0.6667, 0.5491], ["N", 0.8333, 0.1667, 0.5491], ["Ga", 0.0, 0.5, 0.5058], ["Ga", 0.1667, 0.8333, 0.5058], ["Ga", 0.0, 0.0, 0.5058], ["Ga", 0.1667, 0.3333, 0.5058], ["Ga", 0.3333, 0.6667, 0.5058], ["Ga", 0.3333, 0.1667, 0.5058], ["Ga", 0.5, 0.5, 0.5058], ["Ga", 0.6667, 0.8333, 0.5058], ["Ga", 0.5, 0.0, 0.5058], ["Ga", 0.6667, 0.3333, 0.5058], ["Ga", 0.8333, 0.6667, 0.5058], ["Ga", 0.8333, 0.1667, 0.5058], ["N", 0.1667, 0.6667, 0.4916], ["N", 0.3333, 1.0, 0.4916], ["N", 0.1667, 0.1667, 0.4916], ["N", 0.3333, 0.5, 0.4916], ["N", 0.5, 0.8333, 0.4916], ["N", 0.5, 0.3333, 0.4916], ["N", 0.6667, 0.6667, 0.4916], ["N", 0.8333, 1.0, 0.4916], ["N", 0.6667, 0.1667, 0.4916], ["N", 0.8333, 0.5, 0.4916], ["N", 0.0, 0.8333, 0.4916], ["N", 1.0, 0.3333, 0.4916], ["Ga", 0.1667, 0.6667, 0.4483], ["Ga", 0.3333, 1.0, 0.4483], ["Ga", 0.1667, 0.1667, 0.4483], ["Ga", 0.3333, 0.5, 0.4483], ["Ga", 0.5, 0.8333, 0.4483], ["Ga", 0.5, 0.3333, 0.4483], ["Ga", 0.6667, 0.6667, 0.4483], ["Ga", 0.8333, 1.0, 0.4483], ["Ga", 0.6667, 0.1667, 0.4483], ["Ga", 0.8333, 0.5, 0.4483], ["Ga", 0.0, 0.8333, 0.4483], ["Ga", 1.0, 0.3333, 0.4483], ["N", 0.0, 0.5, 0.4342], ["N", 0.1667, 0.8333, 0.4342], ["N", 0.0, 0.0, 0.4342], ["N", 0.1667, 0.3333, 0.4342], ["N", 0.3333, 0.6667, 0.4342], ["N", 0.3333, 0.1667, 0.4342], ["N", 0.5, 0.5, 0.4342], ["N", 0.6667, 0.8333, 0.4342], ["N", 0.5, 0.0, 0.4342], ["N", 0.6667, 0.3333, 0.4342], ["N", 0.8333, 0.6667, 0.4342], ["N", 0.8333, 0.1667, 0.4342], ["Ga", 0.0, 0.5, 0.3909], ["Ga", 0.1667, 0.8333, 0.3909], ["Ga", 0.0, 0.0, 0.3909], ["Ga", 0.1667, 0.3333, 0.3909], ["Ga", 0.3333, 0.6667, 0.3909], ["Ga", 0.3333, 0.1667, 0.3909], ["Ga", 0.5, 0.5, 0.3909], ["Ga", 0.6667, 0.8333, 0.3909], ["Ga", 0.5, 0.0, 0.3909], ["Ga", 0.6667, 0.3333, 0.3909], ["Ga", 0.8333, 0.6667, 0.3909], ["Ga", 0.8333, 0.1667, 0.3909], ["N", 0.1667, 0.6667, 0.3767], ["N", 0.3333, 1.0, 0.3767], ["N", 0.1667, 0.1667, 0.3767], ["N", 0.3333, 0.5, 0.3767], ["N", 0.5, 0.8333, 0.3767], ["N", 0.5, 0.3333, 0.3767], ["N", 0.6667, 0.6667, 0.3767], ["N", 0.8333, 1.0, 0.3767], ["N", 0.6667, 0.1667, 0.3767], ["N", 0.8333, 0.5, 0.3767], ["N", 0.0, 0.8333, 0.3767], ["N", 1.0, 0.3333, 0.3767], ["H", 0.3333, 1.0, 0.3541], ["H", 0.1667, 0.1667, 0.3541], ["H", 0.3333, 0.5, 0.3541], ["H", 0.5, 0.8333, 0.3541], ["H", 0.6667, 0.6667, 0.3541], ["H", 0.6667, 0.1667, 0.3541], ["H", 0.8333, 0.5, 0.3541], ["H", 0.0, 0.8333, 0.3541], ["H", 1.0, 0.3333, 0.3541], ["Ga", 0.9976, 0.4976, 0.0003], ["Ga", 0.1748, 0.8322, 0.998], ["Ga", 0.0013, 0.0039, 0.9992], ["Ga", 0.1737, 0.3289, 0.0008], ["Ga", 0.3305, 0.6537, 0.9986], ["Ga", 0.3302, 0.1581, 0.9987], ["Ga", 0.4977, 0.4975, 0.0], ["Ga", 0.6725, 0.829, 0.0037], ["Ga", 0.5008, 0.9968, 0.0014], ["Ga", 0.6671, 0.3277, 0.0005], ["Ga", 0.834, 0.6586, 0.9998], ["Ga", 0.8331, 0.1637, 0.0025], ["N", 0.1679, 0.6632, 0.0136], ["N", 0.3343, 0.9944, 0.0149], ["N", 0.1678, 0.1609, 0.0152], ["N", 0.3346, 0.4958, 0.0155], ["N", 0.4988, 0.8254, 0.0124], ["N", 0.4987, 0.3291, 0.0121], ["N", 0.6681, 0.6585, 0.0153], ["N", 0.8356, 0.9994, 0.0163], ["N", 0.6658, 0.1627, 0.0156], ["N", 0.832, 0.4942, 0.0151], ["N", 0.0029, 0.8319, 0.0104], ["N", 0.0039, 0.3322, 0.0128], ["Ga", 0.1673, 0.6668, 0.0569], ["Ga", 0.3329, 0.9993, 0.0575], ["Ga", 0.167, 0.1657, 0.0576], ["Ga", 0.3337, 0.4999, 0.0579], ["Ga", 0.499, 0.8319, 0.057], ["Ga", 0.4994, 0.3325, 0.0566], ["Ga", 0.6667, 0.6646, 0.058], ["Ga", 0.8345, 0.0004, 0.0585], ["Ga", 0.6663, 0.1663, 0.0582], ["Ga", 0.8332, 0.4993, 0.0578], ["Ga", 0.0009, 0.8336, 0.0562], ["Ga", 0.0012, 0.3338, 0.0571], ["N", 0.0, 0.5, 0.0716], ["N", 0.1667, 0.8333, 0.0716], ["N", 0.0, 0.0, 0.0716], ["N", 0.1667, 0.3333, 0.0716], ["N", 0.3333, 0.6667, 0.0716], ["N", 0.3333, 0.1667, 0.0716], ["N", 0.5, 0.5, 0.0716], ["N", 0.6667, 0.8333, 0.0716], ["N", 0.5, 0.0, 0.0716], ["N", 0.6667, 0.3333, 0.0716], ["N", 0.8333, 0.6667, 0.0716], ["N", 0.8333, 0.1667, 0.0716], ["Ga", 0.0, 0.5, 0.1149], ["Ga", 0.1667, 0.8333, 0.1149], ["Ga", 0.0, 0.0, 0.1149], ["Ga", 0.1667, 0.3333, 0.1149], ["Ga", 0.3333, 0.6667, 0.1149], ["Ga", 0.3333, 0.1667, 0.1149], ["Ga", 0.5, 0.5, 0.1149], ["Ga", 0.6667, 0.8333, 0.1149], ["Ga", 0.5, 0.0, 0.1149], ["Ga", 0.6667, 0.3333, 0.1149], ["Ga", 0.8333, 0.6667, 0.1149], ["Ga", 0.8333, 0.1667, 0.1149], ["N", 0.1667, 0.6667, 0.1291], ["N", 0.3333, 1.0, 0.1291], ["N", 0.1667, 0.1667, 0.1291], ["N", 0.3333, 0.5, 0.1291], ["N", 0.5, 0.8333, 0.1291], ["N", 0.5, 0.3333, 0.1291], ["N", 0.6667, 0.6667, 0.1291], ["N", 0.8333, 1.0, 0.1291], ["N", 0.6667, 0.1667, 0.1291], ["N", 0.8333, 0.5, 0.1291], ["N", 0.0, 0.8333, 0.1291], ["N", 1.0, 0.3333, 0.1291], ["Ga", 0.1667, 0.6667, 0.1724], ["Ga", 0.3333, 1.0, 0.1724], ["Ga", 0.1667, 0.1667, 0.1724], ["Ga", 0.3333, 0.5, 0.1724], ["Ga", 0.5, 0.8333, 0.1724], ["Ga", 0.5, 0.3333, 0.1724], ["Ga", 0.6667, 0.6667, 0.1724], ["Ga", 0.8333, 1.0, 0.1724], ["Ga", 0.6667, 0.1667, 0.1724], ["Ga", 0.8333, 0.5, 0.1724], ["Ga", 0.0, 0.8333, 0.1724], ["Ga", 1.0, 0.3333, 0.1724], ["N", 0.0, 0.5, 0.1865], ["N", 0.1667, 0.8333, 0.1865], ["N", 0.0, 0.0, 0.1865], ["N", 0.1667, 0.3333, 0.1865], ["N", 0.3333, 0.6667, 0.1865], ["N", 0.3333, 0.1667, 0.1865], ["N", 0.5, 0.5, 0.1865], ["N", 0.6667, 0.8333, 0.1865], ["N", 0.5, 0.0, 0.1865], ["N", 0.6667, 0.3333, 0.1865], ["N", 0.8333, 0.6667, 0.1865], ["N", 0.8333, 0.1667, 0.1865], ["Ga", 0.0, 0.5, 0.2298], ["Ga", 0.1667, 0.8333, 0.2298], ["Ga", 0.0, 0.0, 0.2298], ["Ga", 0.1667, 0.3333, 0.2298], ["Ga", 0.3333, 0.6667, 0.2298], ["Ga", 0.3333, 0.1667, 0.2298], ["Ga", 0.5, 0.5, 0.2298], ["Ga", 0.6667, 0.8333, 0.2298], ["Ga", 0.5, 0.0, 0.2298], ["Ga", 0.6667, 0.3333, 0.2298], ["Ga", 0.8333, 0.6667, 0.2298], ["Ga", 0.8333, 0.1667, 0.2298], ["N", 0.1667, 0.6667, 0.244], ["N", 0.3333, 1.0, 0.244], ["N", 0.1667, 0.1667, 0.244], ["N", 0.3333, 0.5, 0.244], ["N", 0.5, 0.8333, 0.244], ["N", 0.5, 0.3333, 0.244], ["N", 0.6667, 0.6667, 0.244], ["N", 0.8333, 1.0, 0.244], ["N", 0.6667, 0.1667, 0.244], ["N", 0.8333, 0.5, 0.244], ["N", 0.0, 0.8333, 0.244], ["N", 1.0, 0.3333, 0.244], ["H", 0.3333, 1.0, 0.2665], ["H", 0.1667, 0.1667, 0.2665], ["H", 0.3333, 0.5, 0.2665], ["H", 0.5, 0.8333, 0.2665], ["H", 0.6667, 0.6667, 0.2665], ["H", 0.6667, 0.1667, 0.2665], ["H", 0.8333, 0.5, 0.2665], ["H", 0.0, 0.8333, 0.2665], ["H", 1.0, 0.3333, 0.2665], ["Al", 0.5436, 0.7813, 0.9063], ["Al", 0.3615, 0.3162, 0.7799], ["O", 0.0614, 0.6495, 0.8332], ["Al", 0.7891, 0.9039, 0.7772], ["O", 0.5566, 0.9406, 0.7088], ["O", 0.4939, 0.031, 0.6617], ["Al", 0.4231, 0.6434, 0.7935], ["Al", 0.4527, 0.3254, 0.6832], ["O", 0.1793, 0.7483, 0.7136], ["O", 0.7917, 0.6082, 0.9588], ["O", 0.6106, 0.5526, 0.866], ["O", 0.2347, 0.5465, 0.7963], ["O", 0.1788, 0.4862, 0.7086], ["Al", 0.921, 0.9587, 0.8353], ["Al", 0.4073, 0.9319, 0.8048], ["O", 0.347, 0.3584, 0.8607], ["Al", 0.5573, 0.6202, 0.743], ["Al", 0.0072, 0.0524, 0.8867], ["O", 0.6979, 0.3147, 0.96], ["O", 0.5255, 0.2483, 0.8733], ["O", 0.0455, 0.1693, 0.7112], ["Al", 0.7086, 0.3244, 0.887], ["Al", 0.7053, 0.42, 0.7241], ["O", 0.3941, 0.054, 0.7098], ["O", 0.2177, 0.8114, 0.9573], ["O", 0.7684, 0.9248, 0.8159], ["O", 0.3925, 0.3424, 0.9188], ["O", 0.7346, 0.828, 0.9656], ["O", 0.8022, 0.1367, 0.962], ["O", 0.2467, 0.0503, 0.8551], ["O", 0.3453, 0.3418, 0.7075], ["O", 0.6681, 0.1575, 0.9045], ["Al", 0.9771, 0.1293, 0.6751], ["O", 0.0148, 0.8821, 0.8217], ["Al", 0.1584, 0.6362, 0.9451], ["O", 0.3962, 0.8147, 0.9132], ["Al", 0.1809, 0.6238, 0.6906], ["O", 0.3446, 0.7099, 0.6659], ["O", 0.7237, 0.7276, 0.7662], ["O", 0.8293, 0.1273, 0.6624], ["Al", 0.5952, 0.5229, 0.8265], ["O", 0.9745, 0.0005, 0.7717], ["Al", 0.3115, 0.1595, 0.9253], ["O", 0.9058, 0.1, 0.9094], ["Al", 0.0759, 0.7988, 0.7328], ["O", 0.1665, 0.8812, 0.6595], ["O", 0.4883, 0.733, 0.7587], ["Al", 0.7302, 0.0472, 0.8901], ["Al", 0.3698, 0.0619, 0.7475], ["O", 0.1353, 0.6107, 0.9066], ["O", 0.4539, 0.5023, 0.7719], ["O", 0.604, 0.8761, 0.8715], ["O", 0.9748, 0.839, 0.7104], ["O", 0.5031, 0.0321, 0.8365], ["Al", 0.0367, 0.4281, 0.8979], ["O", 0.2773, 0.6048, 0.8559], ["O", 0.5224, 0.3611, 0.8101], ["Al", 0.7727, 0.1852, 0.7614], ["Al", 0.8844, 0.5763, 0.8438], ["Al", 0.8129, 0.6344, 0.7765], ["O", 0.3494, 0.1741, 0.6599], ["O", 0.6402, 0.7836, 0.6613], ["Al", 0.8127, 0.9927, 0.9457], ["O", 0.2203, 0.3178, 0.962], ["O", 0.0519, 0.1242, 0.8507], ["Al", 0.6687, 0.1533, 0.9441], ["Al", 0.1041, 0.3868, 0.7786], ["O", 0.4163, 0.5929, 0.901], ["Al", 0.3297, 0.013, 0.6739], ["Al", 0.581, 0.1253, 0.6997], ["Al", 0.1519, 0.8549, 0.8397], ["O", 0.1365, 0.3688, 0.9172], ["O", 0.2826, 0.5934, 0.9588], ["O", 0.587, 0.2996, 0.6963], ["Al", 0.4031, 0.0571, 0.868], ["O", 0.0223, 0.392, 0.8602], ["Al", 0.5408, 0.9019, 0.7474], ["O", 0.5002, 0.5469, 0.9597], ["Al", 0.6725, 0.6621, 0.9481], ["Al", 0.1958, 0.3452, 0.7004], ["Al", 0.5105, 0.3891, 0.8885], ["Al", 0.8648, 0.2906, 0.8359], ["Al", 0.5118, 0.7974, 0.6847], ["O", 0.4532, 0.2306, 0.7626], ["O", 0.4503, 0.9759, 0.766], ["O", 0.6762, 0.4419, 0.9098], ["O", 0.8731, 0.3976, 0.9101], ["Al", 0.768, 0.7043, 0.882], ["O", 0.1905, 0.9718, 0.751], ["O", 0.8536, 0.6713, 0.6606], ["O", 0.875, 0.5151, 0.7115], ["O", 0.6471, 0.5511, 0.7173], ["O", 0.6622, 0.9412, 0.9242], ["Al", 0.9955, 0.8429, 0.6737], ["O", 0.775, 0.3683, 0.654], ["O", 0.9861, 0.0575, 0.9605], ["Al", 0.3938, 0.5384, 0.8616], ["O", 0.9942, 0.3805, 0.8082], ["O", 0.6906, 0.2128, 0.7313], ["Al", 0.2377, 0.1947, 0.8417], ["O", 0.3665, 0.0481, 0.9088], ["O", 0.2749, 0.854, 0.865], ["O", 0.5112, 0.0203, 0.9601], ["O", 0.7134, 0.2295, 0.7939], ["O", 0.9878, 0.5317, 0.9598], ["O", 0.8701, 0.8907, 0.872], ["O", 0.9827, 0.9846, 0.6587], ["O", 0.1955, 0.304, 0.7631], ["Al", 0.8777, 0.5187, 0.6742], ["O", 0.682, 0.7229, 0.9125], ["Al", 0.085, 0.2071, 0.9361], ["Al", 0.8112, 0.4708, 0.9387], ["O", 0.7774, 0.6017, 0.816], ["O", 0.7242, 0.4583, 0.7637], ["Al", 0.0984, 0.9268, 0.7853], ["O", 0.0476, 0.5655, 0.6612], ["O", 0.7178, 0.9993, 0.7604], ["O", 0.7899, 0.3909, 0.8505], ["O", 0.5265, 0.6766, 0.7074], ["O", 0.5329, 0.4849, 0.6606], ["O", 0.9532, 0.2518, 0.7591], ["Al", 0.3672, 0.9341, 0.9359], ["Al", 0.6116, 0.3089, 0.7858], ["Al", 0.1268, 0.5277, 0.8309], ["O", 0.3061, 0.1015, 0.9608], ["O", 0.237, 0.9005, 0.8045], ["Al", 0.6208, 0.9485, 0.8355], ["O", 0.7739, 0.1184, 0.8519], ["O", 0.4844, 0.5957, 0.8261], ["O", 0.1419, 0.1116, 0.9121], ["Al", 0.2772, 0.7201, 0.8838], ["O", 0.989, 0.7458, 0.7684], ["O", 0.4811, 0.8232, 0.8105], ["Al", 0.6294, 0.632, 0.6842], ["Al", 0.0408, 0.1555, 0.7499], ["Al", 0.3315, 0.4664, 0.9356], ["O", 0.132, 0.2877, 0.6621], ["O", 0.2429, 0.1819, 0.8039], ["O", 0.8993, 0.6698, 0.8752]]}, "structure_after_r2scan": {"lattice_angstrom": [[9.567, 5.524, 0.0], [-9.567, 5.524, 0.0], [0.0, 0.0, 45.206]], "sites_fractional": [["Ga", 0.0067, 0.5066, 0.6211], ["Ga", 0.1685, 0.8385, 0.6189], ["Ga", 0.9999, 0.0031, 0.6177], ["Ga", 0.1644, 0.333, 0.6225], ["Ga", 0.3368, 0.6766, 0.624], ["Ga", 0.3372, 0.1729, 0.6189], ["Ga", 0.5047, 0.5011, 0.6205], ["Ga", 0.67, 0.8349, 0.6217], ["Ga", 0.506, 0.011, 0.6213], ["Ga", 0.6808, 0.3408, 0.6196], ["Ga", 0.8358, 0.6677, 0.618], ["Ga", 0.8315, 0.1683, 0.6231], ["N", 0.1742, 0.6741, 0.6067], ["N", 0.3366, 0.0046, 0.6061], ["N", 0.1693, 0.1711, 0.606], ["N", 0.3346, 0.5045, 0.6097], ["N", 0.5035, 0.8396, 0.6084], ["N", 0.5077, 0.337, 0.6063], ["N", 0.6684, 0.6685, 0.6063], ["N", 0.8317, 0.0006, 0.606], ["N", 0.6705, 0.1694, 0.606], ["N", 0.8446, 0.5093, 0.6042], ["N", 0.0018, 0.8369, 0.6053], ["N", 0.0007, 0.3365, 0.6077], ["Ga", 0.1678, 0.6671, 0.5636], ["Ga", 0.3344, 0.0006, 0.5631], ["Ga", 0.1671, 0.1678, 0.563], ["Ga", 0.3329, 0.5008, 0.5646], ["Ga", 0.5003, 0.8342, 0.5644], ["Ga", 0.5018, 0.334, 0.5632], ["Ga", 0.6669, 0.6673, 0.5631], ["Ga", 0.832, 0.0002, 0.5633], ["Ga", 0.6675, 0.1665, 0.5634], ["Ga", 0.8352, 0.5012, 0.5623], ["Ga", 0.0001, 0.8334, 0.5625], ["Ga", 0.9994, 0.3333, 0.5642], ["N", 0.0, 0.5, 0.5491], ["N", 0.1667, 0.8333, 0.5491], ["N", 0.0, 0.0, 0.5491], ["N", 0.1667, 0.3333, 0.5491], ["N", 0.3333, 0.6667, 0.5491], ["N", 0.3333, 0.1667, 0.5491], ["N", 0.5, 0.5, 0.5491], ["N", 0.6667, 0.8333, 0.5491], ["N", 0.5, 0.0, 0.5491], ["N", 0.6667, 0.3333, 0.5491], ["N", 0.8333, 0.6667, 0.5491], ["N", 0.8333, 0.1667, 0.5491], ["Ga", 0.0, 0.5, 0.5058], ["Ga", 0.1667, 0.8333, 0.5058], ["Ga", 0.0, 0.0, 0.5058], ["Ga", 0.1667, 0.3333, 0.5058], ["Ga", 0.3333, 0.6667, 0.5058], ["Ga", 0.3333, 0.1667, 0.5058], ["Ga", 0.5, 0.5, 0.5058], ["Ga", 0.6667, 0.8333, 0.5058], ["Ga", 0.5, 0.0, 0.5058], ["Ga", 0.6667, 0.3333, 0.5058], ["Ga", 0.8333, 0.6667, 0.5058], ["Ga", 0.8333, 0.1667, 0.5058], ["N", 0.1667, 0.6667, 0.4916], ["N", 0.3333, 1.0, 0.4916], ["N", 0.1667, 0.1667, 0.4916], ["N", 0.3333, 0.5, 0.4916], ["N", 0.5, 0.8333, 0.4916], ["N", 0.5, 0.3333, 0.4916], ["N", 0.6667, 0.6667, 0.4916], ["N", 0.8333, 1.0, 0.4916], ["N", 0.6667, 0.1667, 0.4916], ["N", 0.8333, 0.5, 0.4916], ["N", 0.0, 0.8333, 0.4916], ["N", 1.0, 0.3333, 0.4916], ["Ga", 0.1667, 0.6667, 0.4483], ["Ga", 0.3333, 1.0, 0.4483], ["Ga", 0.1667, 0.1667, 0.4483], ["Ga", 0.3333, 0.5, 0.4483], ["Ga", 0.5, 0.8333, 0.4483], ["Ga", 0.5, 0.3333, 0.4483], ["Ga", 0.6667, 0.6667, 0.4483], ["Ga", 0.8333, 1.0, 0.4483], ["Ga", 0.6667, 0.1667, 0.4483], ["Ga", 0.8333, 0.5, 0.4483], ["Ga", 0.0, 0.8333, 0.4483], ["Ga", 1.0, 0.3333, 0.4483], ["N", 0.0, 0.5, 0.4342], ["N", 0.1667, 0.8333, 0.4342], ["N", 0.0, 0.0, 0.4342], ["N", 0.1667, 0.3333, 0.4342], ["N", 0.3333, 0.6667, 0.4342], ["N", 0.3333, 0.1667, 0.4342], ["N", 0.5, 0.5, 0.4342], ["N", 0.6667, 0.8333, 0.4342], ["N", 0.5, 0.0, 0.4342], ["N", 0.6667, 0.3333, 0.4342], ["N", 0.8333, 0.6667, 0.4342], ["N", 0.8333, 0.1667, 0.4342], ["Ga", 0.0, 0.5, 0.3909], ["Ga", 0.1667, 0.8333, 0.3909], ["Ga", 0.0, 0.0, 0.3909], ["Ga", 0.1667, 0.3333, 0.3909], ["Ga", 0.3333, 0.6667, 0.3909], ["Ga", 0.3333, 0.1667, 0.3909], ["Ga", 0.5, 0.5, 0.3909], ["Ga", 0.6667, 0.8333, 0.3909], ["Ga", 0.5, 0.0, 0.3909], ["Ga", 0.6667, 0.3333, 0.3909], ["Ga", 0.8333, 0.6667, 0.3909], ["Ga", 0.8333, 0.1667, 0.3909], ["N", 0.1667, 0.6667, 0.3767], ["N", 0.3333, 1.0, 0.3767], ["N", 0.1667, 0.1667, 0.3767], ["N", 0.3333, 0.5, 0.3767], ["N", 0.5, 0.8333, 0.3767], ["N", 0.5, 0.3333, 0.3767], ["N", 0.6667, 0.6667, 0.3767], ["N", 0.8333, 1.0, 0.3767], ["N", 0.6667, 0.1667, 0.3767], ["N", 0.8333, 0.5, 0.3767], ["N", 0.0, 0.8333, 0.3767], ["N", 1.0, 0.3333, 0.3767], ["H", 0.3333, 1.0, 0.3541], ["H", 0.1667, 0.1667, 0.3541], ["H", 0.3333, 0.5, 0.3541], ["H", 0.5, 0.8333, 0.3541], ["H", 0.6667, 0.6667, 0.3541], ["H", 0.6667, 0.1667, 0.3541], ["H", 0.8333, 0.5, 0.3541], ["H", 0.0, 0.8333, 0.3541], ["H", 1.0, 0.3333, 0.3541], ["Ga", 0.9944, 0.4981, 0.0001], ["Ga", 0.1712, 0.8325, 0.9981], ["Ga", 0.9979, 0.0052, 0.9987], ["Ga", 0.17, 0.3292, 0.0007], ["Ga", 0.3267, 0.654, 0.9984], ["Ga", 0.3267, 0.1583, 0.9987], ["Ga", 0.4945, 0.4982, 0.9998], ["Ga", 0.6696, 0.8295, 0.0036], ["Ga", 0.4973, 0.9975, 0.0012], ["Ga", 0.6641, 0.3283, 0.0004], ["Ga", 0.8305, 0.6589, 0.9995], ["Ga", 0.8292, 0.1636, 0.0024], ["N", 0.1649, 0.6636, 0.0137], ["N", 0.3311, 0.9947, 0.0149], ["N", 0.1646, 0.1616, 0.0151], ["N", 0.3314, 0.4964, 0.0154], ["N", 0.4959, 0.8261, 0.0123], ["N", 0.4958, 0.3297, 0.0122], ["N", 0.6654, 0.6592, 0.0152], ["N", 0.8327, 0.9997, 0.0162], ["N", 0.6625, 0.1631, 0.0157], ["N", 0.8291, 0.4951, 0.0151], ["N", 0.9996, 0.8327, 0.0103], ["N", 0.0003, 0.3324, 0.0128], ["Ga", 0.1669, 0.6667, 0.0568], ["Ga", 0.3327, 0.9994, 0.0574], ["Ga", 0.1666, 0.1658, 0.0575], ["Ga", 0.3334, 0.4999, 0.0578], ["Ga", 0.4985, 0.8319, 0.0569], ["Ga", 0.499, 0.3327, 0.0564], ["Ga", 0.6665, 0.6647, 0.0578], ["Ga", 0.8343, 0.0005, 0.0584], ["Ga", 0.6659, 0.1663, 0.0581], ["Ga", 0.8329, 0.4994, 0.0577], ["Ga", 0.0005, 0.8338, 0.0559], ["Ga", 0.0009, 0.3339, 0.057], ["N", 0.0, 0.5, 0.0716], ["N", 0.1667, 0.8333, 0.0716], ["N", 0.0, 0.0, 0.0716], ["N", 0.1667, 0.3333, 0.0716], ["N", 0.3333, 0.6667, 0.0716], ["N", 0.3333, 0.1667, 0.0716], ["N", 0.5, 0.5, 0.0716], ["N", 0.6667, 0.8333, 0.0716], ["N", 0.5, 0.0, 0.0716], ["N", 0.6667, 0.3333, 0.0716], ["N", 0.8333, 0.6667, 0.0716], ["N", 0.8333, 0.1667, 0.0716], ["Ga", 0.0, 0.5, 0.1149], ["Ga", 0.1667, 0.8333, 0.1149], ["Ga", 0.0, 0.0, 0.1149], ["Ga", 0.1667, 0.3333, 0.1149], ["Ga", 0.3333, 0.6667, 0.1149], ["Ga", 0.3333, 0.1667, 0.1149], ["Ga", 0.5, 0.5, 0.1149], ["Ga", 0.6667, 0.8333, 0.1149], ["Ga", 0.5, 0.0, 0.1149], ["Ga", 0.6667, 0.3333, 0.1149], ["Ga", 0.8333, 0.6667, 0.1149], ["Ga", 0.8333, 0.1667, 0.1149], ["N", 0.1667, 0.6667, 0.1291], ["N", 0.3333, 1.0, 0.1291], ["N", 0.1667, 0.1667, 0.1291], ["N", 0.3333, 0.5, 0.1291], ["N", 0.5, 0.8333, 0.1291], ["N", 0.5, 0.3333, 0.1291], ["N", 0.6667, 0.6667, 0.1291], ["N", 0.8333, 1.0, 0.1291], ["N", 0.6667, 0.1667, 0.1291], ["N", 0.8333, 0.5, 0.1291], ["N", 0.0, 0.8333, 0.1291], ["N", 1.0, 0.3333, 0.1291], ["Ga", 0.1667, 0.6667, 0.1724], ["Ga", 0.3333, 1.0, 0.1724], ["Ga", 0.1667, 0.1667, 0.1724], ["Ga", 0.3333, 0.5, 0.1724], ["Ga", 0.5, 0.8333, 0.1724], ["Ga", 0.5, 0.3333, 0.1724], ["Ga", 0.6667, 0.6667, 0.1724], ["Ga", 0.8333, 1.0, 0.1724], ["Ga", 0.6667, 0.1667, 0.1724], ["Ga", 0.8333, 0.5, 0.1724], ["Ga", 0.0, 0.8333, 0.1724], ["Ga", 1.0, 0.3333, 0.1724], ["N", 0.0, 0.5, 0.1865], ["N", 0.1667, 0.8333, 0.1865], ["N", 0.0, 0.0, 0.1865], ["N", 0.1667, 0.3333, 0.1865], ["N", 0.3333, 0.6667, 0.1865], ["N", 0.3333, 0.1667, 0.1865], ["N", 0.5, 0.5, 0.1865], ["N", 0.6667, 0.8333, 0.1865], ["N", 0.5, 0.0, 0.1865], ["N", 0.6667, 0.3333, 0.1865], ["N", 0.8333, 0.6667, 0.1865], ["N", 0.8333, 0.1667, 0.1865], ["Ga", 0.0, 0.5, 0.2298], ["Ga", 0.1667, 0.8333, 0.2298], ["Ga", 0.0, 0.0, 0.2298], ["Ga", 0.1667, 0.3333, 0.2298], ["Ga", 0.3333, 0.6667, 0.2298], ["Ga", 0.3333, 0.1667, 0.2298], ["Ga", 0.5, 0.5, 0.2298], ["Ga", 0.6667, 0.8333, 0.2298], ["Ga", 0.5, 0.0, 0.2298], ["Ga", 0.6667, 0.3333, 0.2298], ["Ga", 0.8333, 0.6667, 0.2298], ["Ga", 0.8333, 0.1667, 0.2298], ["N", 0.1667, 0.6667, 0.244], ["N", 0.3333, 1.0, 0.244], ["N", 0.1667, 0.1667, 0.244], ["N", 0.3333, 0.5, 0.244], ["N", 0.5, 0.8333, 0.244], ["N", 0.5, 0.3333, 0.244], ["N", 0.6667, 0.6667, 0.244], ["N", 0.8333, 1.0, 0.244], ["N", 0.6667, 0.1667, 0.244], ["N", 0.8333, 0.5, 0.244], ["N", 0.0, 0.8333, 0.244], ["N", 1.0, 0.3333, 0.244], ["H", 0.3333, 1.0, 0.2665], ["H", 0.1667, 0.1667, 0.2665], ["H", 0.3333, 0.5, 0.2665], ["H", 0.5, 0.8333, 0.2665], ["H", 0.6667, 0.6667, 0.2665], ["H", 0.6667, 0.1667, 0.2665], ["H", 0.8333, 0.5, 0.2665], ["H", 0.0, 0.8333, 0.2665], ["H", 1.0, 0.3333, 0.2665], ["Al", 0.5337, 0.7837, 0.9062], ["Al", 0.3532, 0.3207, 0.7801], ["O", 0.0509, 0.6531, 0.8333], ["Al", 0.7792, 0.906, 0.7775], ["O", 0.5504, 0.9437, 0.7095], ["O", 0.49, 0.0333, 0.6621], ["Al", 0.4136, 0.6467, 0.7939], ["Al", 0.4449, 0.3253, 0.6835], ["O", 0.1698, 0.7464, 0.7137], ["O", 0.7858, 0.6099, 0.9588], ["O", 0.6027, 0.5553, 0.8661], ["O", 0.2252, 0.5474, 0.7969], ["O", 0.1744, 0.4882, 0.7084], ["Al", 0.9116, 0.9624, 0.8351], ["Al", 0.3965, 0.9346, 0.8052], ["O", 0.3363, 0.3623, 0.8612], ["Al", 0.5479, 0.6238, 0.7436], ["Al", 0.9982, 0.0553, 0.8865], ["O", 0.6917, 0.3151, 0.9601], ["O", 0.5145, 0.2508, 0.8736], ["O", 0.0395, 0.1708, 0.7115], ["Al", 0.6977, 0.3263, 0.887], ["Al", 0.6961, 0.4226, 0.7247], ["O", 0.3852, 0.0535, 0.7103], ["O", 0.2105, 0.8118, 0.9575], ["O", 0.758, 0.927, 0.8161], ["O", 0.3828, 0.3441, 0.9189], ["O", 0.7268, 0.8284, 0.9652], ["O", 0.7929, 0.1355, 0.9622], ["O", 0.2354, 0.0546, 0.8553], ["O", 0.3381, 0.342, 0.7079], ["O", 0.658, 0.1596, 0.9045], ["Al", 0.974, 0.1296, 0.6752], ["O", 0.0037, 0.8841, 0.8216], ["Al", 0.1516, 0.637, 0.9448], ["O", 0.3853, 0.8158, 0.9133], ["Al", 0.1749, 0.6246, 0.6905], ["O", 0.3391, 0.7128, 0.6659], ["O", 0.7154, 0.7304, 0.7663], ["O", 0.8279, 0.1298, 0.6621], ["Al", 0.5852, 0.5265, 0.8267], ["O", 0.9647, 0.0018, 0.7719], ["Al", 0.3015, 0.1613, 0.9253], ["O", 0.8959, 0.1014, 0.9094], ["Al", 0.0668, 0.7972, 0.7329], ["O", 0.1635, 0.8817, 0.6596], ["O", 0.4795, 0.7365, 0.7593], ["Al", 0.72, 0.0497, 0.8898], ["Al", 0.3589, 0.0631, 0.7479], ["O", 0.1251, 0.6124, 0.9065], ["O", 0.4457, 0.5062, 0.7724], ["O", 0.5942, 0.8785, 0.8716], ["O", 0.9687, 0.8399, 0.7103], ["O", 0.4912, 0.0341, 0.837], ["Al", 0.0262, 0.4299, 0.8973], ["O", 0.2651, 0.6074, 0.8561], ["O", 0.5141, 0.3646, 0.8105], ["Al", 0.7644, 0.1874, 0.7625], ["Al", 0.8744, 0.5801, 0.844], ["Al", 0.802, 0.6349, 0.7768], ["O", 0.344, 0.1746, 0.66], ["O", 0.6334, 0.7837, 0.6618], ["Al", 0.8039, 0.9929, 0.9453], ["O", 0.2111, 0.3201, 0.9617], ["O", 0.0411, 0.1278, 0.8507], ["Al", 0.6604, 0.1529, 0.9439], ["Al", 0.0951, 0.3894, 0.7787], ["O", 0.4073, 0.5947, 0.9012], ["Al", 0.3254, 0.0143, 0.6742], ["Al", 0.5733, 0.1278, 0.7008], ["Al", 0.1411, 0.8589, 0.8399], ["O", 0.1258, 0.3716, 0.917], ["O", 0.2768, 0.5954, 0.9586], ["O", 0.5764, 0.2995, 0.6978], ["Al", 0.3916, 0.0606, 0.8679], ["O", 0.0096, 0.3942, 0.8597], ["Al", 0.5317, 0.9053, 0.7481], ["O", 0.4941, 0.5476, 0.9598], ["Al", 0.6658, 0.6625, 0.9476], ["Al", 0.1896, 0.3463, 0.7006], ["Al", 0.5006, 0.3925, 0.8885], ["Al", 0.8495, 0.2931, 0.8348], ["Al", 0.506, 0.8017, 0.6851], ["O", 0.4427, 0.2313, 0.7633], ["O", 0.4401, 0.9783, 0.7664], ["O", 0.6658, 0.4431, 0.9103], ["O", 0.8632, 0.3986, 0.9099], ["Al", 0.7591, 0.7075, 0.8818], ["O", 0.1795, 0.971, 0.7511], ["O", 0.8555, 0.6728, 0.66], ["O", 0.8655, 0.5153, 0.7118], ["O", 0.6374, 0.5535, 0.7179], ["O", 0.6522, 0.9439, 0.9242], ["Al", 0.9921, 0.8428, 0.6739], ["O", 0.7587, 0.3678, 0.6554], ["O", 0.9776, 0.0593, 0.9604], ["Al", 0.3809, 0.5409, 0.8617], ["O", 0.9826, 0.3849, 0.8076], ["O", 0.6819, 0.2143, 0.7325], ["Al", 0.2274, 0.1996, 0.842], ["O", 0.3558, 0.0496, 0.9089], ["O", 0.2626, 0.8577, 0.8654], ["O", 0.5023, 0.0219, 0.9601], ["O", 0.7062, 0.2326, 0.7953], ["O", 0.9817, 0.5314, 0.9599], ["O", 0.8616, 0.8936, 0.8718], ["O", 0.9799, 0.9848, 0.6589], ["O", 0.1876, 0.3084, 0.7628], ["Al", 0.8703, 0.5174, 0.6746], ["O", 0.6736, 0.726, 0.9124], ["Al", 0.075, 0.21, 0.9358], ["Al", 0.8029, 0.4714, 0.9385], ["O", 0.7677, 0.6064, 0.8163], ["O", 0.7143, 0.4586, 0.7642], ["Al", 0.0854, 0.9236, 0.7852], ["O", 0.0399, 0.5603, 0.6615], ["O", 0.7075, 0.0019, 0.7613], ["O", 0.7782, 0.3947, 0.8505], ["O", 0.5158, 0.679, 0.7079], ["O", 0.5245, 0.4851, 0.6611], ["O", 0.9441, 0.2519, 0.7596], ["Al", 0.3579, 0.9364, 0.9358], ["Al", 0.6015, 0.3096, 0.7865], ["Al", 0.1148, 0.53, 0.8308], ["O", 0.2972, 0.103, 0.9609], ["O", 0.2266, 0.9038, 0.8047], ["Al", 0.6101, 0.9518, 0.8355], ["O", 0.7624, 0.1217, 0.8518], ["O", 0.4749, 0.5999, 0.8267], ["O", 0.1323, 0.1144, 0.9121], ["Al", 0.2656, 0.7237, 0.8836], ["O", 0.9784, 0.7433, 0.7683], ["O", 0.4702, 0.8261, 0.8109], ["Al", 0.6158, 0.6313, 0.685], ["Al", 0.0333, 0.1578, 0.7503], ["Al", 0.3233, 0.4682, 0.9352], ["O", 0.1291, 0.2876, 0.6622], ["O", 0.2342, 0.1915, 0.8045], ["O", 0.8902, 0.6724, 0.8757]]}, "definitions": "The barrier for holes is the channel's valence edge less the insulator's, and that for electrons is the insulator's conduction edge less the channel's. By our own rule, the glass's valence edge passes over one filled level for every 20 anions, which in oxides usually puts it 0.2 to 0.7 eV under the highest, and with nitrogen can put it further. Its conduction edge passes over up to as many empty levels that are spread over fewer than ten atoms.", "notes_on_the_results": {"known_limit": "Against 12 measured cases on GaN and SiC, ten of this method's conduction edges were within about 0.8 eV, as often high as low. MgO's was about 3 eV too low, and that of an oxide of Al and Ti 1.5 eV too high. So a change in the barrier for electrons between insulators was no better than predicting none. "}, "run_times": ["r²SCAN and HSE06 on the channel's crystal (4 atoms): 11 s on 16 vCPUs (Intel Xeon).", "melt, quench and vibrations of the glass with PET-MAD, 6 runs (125 atoms): 1,840 to 2,189 s each on 4 vCPUs (Intel Xeon).", "r²SCAN relaxation of the glass in the DFT code, 6 runs (125 atoms): 111 to 282 s each on 16 vCPUs (AMD EPYC, Intel Xeon).", "levels of the glass in the DFT code, once with HSE06 and twice with dielectric-dependent PBE0, 6 runs (125 atoms): 141 to 354 s each on 16 vCPUs (AMD EPYC, Intel Xeon).", "melt and quench of the insulator on the channel with PET-MAD, 10 runs (307 atoms): 891 to 2,521 s each on 16 vCPUs (AMD EPYC, Intel Xeon).", "r²SCAN relaxation of the stack in the DFT code, 10 runs (397 atoms): 236 to 641 s each on 16 vCPUs (AMD EPYC, Intel Xeon)."]}